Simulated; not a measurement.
{"formula": "Mg5CrRh6", "space_group": "Immm", "property": "surface energy and work function", "of": {"face": "(0 1 1)", "terminations": ["Mg, with Rh at 0.51 Å, Mg at 0.93 Å and Rh at 1.44 Å beneath it as cut", "Rh, with Mg at 0.41 Å and Rh at 0.93 Å beneath it as cut"]}, "method": {"name": "r²SCAN on a slab", "program": "dft", "known_error": "In our r²SCAN tests on four faces of Fe and Ni, work functions were 0.25 to 1.0 eV too low, and Fe's mean surface energy matched measurement; other magnets' are untested."}, "notes": ["The slab was started in the crystal's magnetic order, and no other was tried at the face.", "The surface stress is rough: in our test on one face of a metal, it went from 0.8 to 1.9 N/m with the mesh and the thickness.", "The moments are sizes, for each element's outermost atoms, however deep those lie. Each is within a sphere whose radius is about 0.4 of its atom's shortest bond, so a change in that bond at the face changes the value by that alone.", "The cut breaks 38.4 Mg–Rh (2.64 to 2.70 Å), 12.8 Mg–Mg (3.06 to 3.08 Å), 12.8 Rh–Rh (3.14 Å) and 3.2 Mg–Cr (3.08 Å) bonds per nm², for the two new faces together.", "The slab's two sides differ, so its energy and stress are their means, and any pair of numbers is in the order of the terminations.", "The slab is bare and stoichiometric. A learned potential (PET-OMat) chose its cut and starting positions, from which r²SCAN relaxed it, with its middle held. A reconstruction may have been missed, and no other thickness was tried.", "The remaining notes are on the crystal's structure and ground state.", "r²SCAN puts the magnetic metals Cr, Fe and Co too low in energy beside many of their compounds, so one that has been made can seem unstable, most of all where that element is among its competing phases.", "r²SCAN can give a metal moments that are too large, or that the real one lacks, and can choose the wrong order."], "structure": {"cell": {"a": 4.335, "b": 6.16, "c": 13.016}, "sites": [["Mg", "2a", 0, 0, 0], ["Mg", "4i", 0, 0, 0.3317], ["Mg", "4j", 0.5, 0, 0.1664], ["Cr", "2d", 0.5, 0, 0.5], ["Rh", "4h", 0, 0.2411, 0.5], ["Rh", "8l", 0, 0.2548, 0.1627]], "relaxed_in": "r²SCAN", "starting_structure": "a guess, made by putting other elements into another crystal's structure, and relaxing or resizing it with learned potentials", "slab": {"atoms": 48, "thickness_A": 11.1, "surface_cell": {"a": 7.52, "b": 8.67, "gamma": 106.7}}}, "values": {"mean_surface_energy_J_per_m2": 1.88, "work_function_eV": [3.61, 3.91], "mean_tensile_surface_stress_averaged_over_directions_N_per_m": 1.1, "outer_atoms_move_out_from_slab_middle_A": [{"Mg": 0.0}, {"Rh": -0.29}], "moment_within_spheres_of_topmost_atoms_μB": [{"Cr": 2.42}, {"Cr": 2.05}], "their_moment_within_spheres_in_the_crystal_μB": [{"Cr": 2.61}, {"Cr": 2.61}]}, "ground_state": {"method": "r²SCAN", "program": "dft", "energy_above_hull_meV_per_atom": 5, "magnetic_order": "antiferromagnetic"}, "notes_on_the_results": {"notes": ["Another cut of this face gives 1.88 J/m²."]}, "run_times": {"this_property": ["The learned potential PET-OMat, first guess at the structure, which DFT may not use (24 atoms): 13 s on 4 vCPUs (AMD EPYC).", "The learned potential PET-OMat, screening and relaxations of candidate slabs, 3 runs (at most 96 atoms): from 1.7 min (1 face) to 6.2 min (10 faces) on 16 vCPUs (AMD EPYC), summing to 11 min.", "r²SCAN relaxation in a fixed cell, 5 runs (spin-polarised, cell with vacuum): from 2.8 min (48 atoms, 30 k-points, 4 steps) to 13 min (96 atoms, 18 k-points, 5 steps) on 16 vCPUs (Intel Xeon), summing to 37 min.", "r²SCAN single point, 9 runs (spin-polarised): from 52 s (24 atoms, 648 k-points) to 10 min (48 atoms, 81 k-points, cell with vacuum) on 16 vCPUs, summing to 45 min.", "Together these used 25 vCPU-hours.", "These runs were for 5 cuts of its faces together."]}}